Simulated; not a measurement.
{"formula": "Cu5ZnGe", "space_group": "C2/c", "property": "electric field gradients and quadrupole couplings", "method": {"name": "r²SCAN", "program": "dft", "known_error": "In our tests on 74 crystals, 83 quadrupole couplings of various elements lay typically 10% from the measured ones, and within 25% four times in five, though small ones can be far off."}, "notes": ["The gradients are for atoms at rest. Vzz is the tensor's principal value of largest size. A coupling is the size of eQVzz/h, for the isotope's tabulated quadrupole moment Q (Stone, IAEA, INDC(NDS)-0833, 2021). A site's number counts its element's sites in the structure's order."], "caution": "Some of these results are doubtful; see the notes after them.", "values": {"sites": {"Cu1": {"Vzz_1e21_V_per_m2": -1.68, "asymmetry": 0.79, "Vzz_axis": "towards a neighbouring Cu", "isotope": "63Cu", "quadrupole_coupling_size_MHz": 8.93, "highest_NQR_line_MHz": 4.9}, "Cu2": {"Vzz_1e21_V_per_m2": 2.54, "asymmetry": 0.71, "Vzz_axis": "at 79° to its shortest bond (to Zn)", "isotope": "63Cu", "quadrupole_coupling_size_MHz": 13.5, "highest_NQR_line_MHz": 7.3}, "Cu3": {"Vzz_1e21_V_per_m2": -2.43, "asymmetry": 0.57, "Vzz_axis": "at 14° to its shortest bond (to Cu)", "isotope": "63Cu", "quadrupole_coupling_size_MHz": 13.0, "highest_NQR_line_MHz": 6.82}, "Zn": {"Vzz_1e21_V_per_m2": 6.9, "asymmetry": 0.07, "isotope": "67Zn", "quadrupole_coupling_size_MHz": 20.4, "highest_NQR_line_MHz": 6.1}, "Ge": {"Vzz_1e21_V_per_m2": 11.9, "asymmetry": 0.53, "isotope": "73Ge", "quadrupole_coupling_size_MHz": 56.3, "highest_NQR_line_MHz": 9.16}}}, "structure": {"cell": {"a": 6.354, "b": 6.975, "c": 8.525, "beta": 110.95}, "sites": [["Cu", "4e", 0, 0.1533, 0.25], ["Cu", "8f", 0.1062, 0.3415, 0.5363], ["Cu", "8f", 0.2045, 0.1781, 0.8408], ["Zn", "4e", 0, 0.5021, 0.25], ["Ge", "4a", 0, 0, 0]], "relaxed_in": "r²SCAN", "starting_structure": "a calculated one from the Alexandria database"}, "ground_state": {"method": "r²SCAN", "program": "dft", "energy_above_hull_meV_per_atom": 56, "magnetic_order": "none"}, "notes_on_the_results": {"notes": ["By Löwdin's projections, Cu1's d orbitals hold 9.76 electrons, and dxy + dx²−y² − (dxz + dyz)/2 − dz² is −0.05, with z along the axis of Vzz; Cu2's d orbitals hold 9.78 electrons, and dxy + dx²−y² − (dxz + dyz)/2 − dz² is +0.02, with z along the axis of Vzz; Cu3's d orbitals hold 9.78 electrons, and dxy + dx²−y² − (dxz + dyz)/2 − dz² is 0.00, with z along the axis of Vzz. These counts move charge from anions to cations, so they compare only between sites with like neighbours, and to about 0.03 electron. A positive imbalance makes Vzz more positive, but uneven p orbitals, which aren't counted, often outweigh it.", "At Zn and Ge, a coarser mesh of k-points may change the gradient by up to a quarter, or by 0.04 × 10²¹ V/m² where it is small."]}, "run_times": {"this_property": ["r²SCAN single point with electric field gradients, 2 runs (14 atoms): 26 s (576 k-points) and 45 s (1,152 k-points) on 16 vCPUs (AMD EPYC).", "r²SCAN single point (14 atoms, 576 k-points): 30 s on 16 vCPUs (AMD EPYC).", "Together these used 27 vCPU-minutes."]}}